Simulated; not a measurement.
{"formula": "CrBr2·2H2O", "space_group": "C2/m", "property": "refractive index and optical absorption", "method": {"name": "r²SCAN+U+rVV10 by independent particles, moved to HSE06's gap, without excitons, local fields, phonons or spin–orbit coupling", "program": "dft", "known_error": "We have no test on magnets, and in our tests on 54 other crystals with direct gaps over 1.2 eV, it missed the refractive index measured below the gap by 3% on average."}, "notes": ["In a magnet one shift for all transitions is crude, and those within an ion's own shell, which colour many such crystals, are missing. Local fields would lower the index and the absorption most for light polarised perpendicular to its chains.", "The onsets share the error of HSE06's gap. In our tests on 44 magnetic insulators of 3d metals, HSE06 missed the measured gap, mostly an edge of absorption, by 0.7 eV on average, and was usually too wide.", "Coordinates of k are in the reciprocal axes of the conventional cell.", "The remaining notes are on the crystal's structure and ground state.", "In our tests on oxides, the gap in r²SCAN with a U missed measured ones by 0.5 eV on average, and was about as often too wide as too narrow.", "r²SCAN+U+rVV10 can choose the wrong magnetic order, or give one to a crystal that really has none."], "values": {"refractive_index_at_long_wavelengths": 1.76, "electronic_permittivity": 3.11, "refractive_index_at_589_nm": 1.8, "refractive_index_at_589_nm_by_polarisation": {"along b": 1.72, "at 42° from a": 1.81, "at 47° from c": 1.87}, "birefringence_at_long_wavelengths": 0.127, "birefringence_at_589_nm": 0.148, "abbe_number": 23, "onset_of_direct_absorption_at_1_per_μm_eV": 3.04, "onset_above_band_gap_eV": 0.22, "onset_of_direct_absorption_at_10_per_μm_eV": 5.67, "direct_absorption_at_589_nm_per_μm": 0, "efficiency_of_an_ideal_solar_cell_0.5_μm_thick_by_direct_absorption_percent": 3.6}, "structure": {"cell": {"a": 7.602, "b": 8.499, "c": 3.909, "beta": 95.6}, "sites": [["Cr", "2a", 0, 0, 0], ["O", "4g", 0, 0.2376, 0], ["H", "8j", 0.0792, 0.3051, 0.1471], ["Br", "4i", 0.2511, 0, 0.5741]], "relaxed_in": "r²SCAN+U+rVV10 (U = 1 eV on Cr)", "starting_structure": "a calculated one from the Open Quantum Materials Database"}, "ground_state": {"method": "r²SCAN+U+rVV10", "program": "dft", "energy_above_hull_meV_per_atom": 9, "magnetic_order": "ferromagnetic"}, "notes_on_the_results": {"notes": ["Every transition is moved up by 1.45 eV, which makes the least direct gap 2.95 eV, as in HSE06. The band gap in HSE06 is 2.82 eV, and without phonons nothing is absorbed between the two.", "The transition across r²SCAN+U+rVV10's least direct gap, at the zone-boundary point k = (0, 1, 0), is forbidden or nearly so: its Kane energy 2|p|²/m is under 0.01 eV. The first transition at that point whose mean Kane energy is 1 eV or more lies 2.34 eV higher.", "The polarisations' onsets lie close together: their spread, from where one reaches 1 per μm to where all do, is 0.07 eV.", "Up to 10 eV, the mean ε₂, smoothed by 0.1 eV, has peaks of 0.48 at 3.3 eV, 0.51 at 4.5 eV, 1.4 at 6.4 eV and 3.1 at 8.1 eV.", "Sunlight (AM1.5G) offers 3.0 mA/cm² above the band gap of 2.82 eV, of which a film 500 nm thick on a mirror, with no reflection at its front, absorbs 1.6 by direct transitions. With only the radiative loss of a perfect absorber with that gap, a film's efficiency would be 3.6%."]}, "run_times": {"this_property": ["HSE06 single point with band energies (9 atoms, 54 k-points, bands at 7 k-points, spin-polarised): 15 s on 16 vCPUs (AMD EPYC).", "r²SCAN+U+rVV10 single point with independent-particle optics (9 atoms, 384 k-points, 96-point k-mesh for the optics, 57 bands, k·p interpolation between the k-points, spin-polarised): 34 s on 16 vCPUs (Intel Xeon).", "r²SCAN+U+rVV10 single point with independent-particle optics (9 atoms, 384 k-points, 1 k-point for the optics, 18 empty bands, spin-polarised): 14 s on 16 vCPUs (AMD EPYC).", "Together these used 17 vCPU-minutes."]}}